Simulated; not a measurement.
{"formula": "EuRhIr", "space_group": "Imma", "property": "magnetic ground state among collinear orders", "method": {"name": "r²SCAN", "program": "dft", "known_error": "On compounds whose moments are Eu's in our tests, it told rightly whether a magnet has a net moment or is an antiferromagnet in 40 of 65, gave a net moment to 25 of the 51 antiferromagnets, and gave moments to all 6 that have no magnetic order. Its competing phases and elements may have used any of our builds. Put on one zero, their energies agreed within 0.13 meV per atom in nine of ten, but about one magnetic run in fifty ended in another state."}, "notes": ["The moments are spins alone, and a site's is that within a sphere whose radius is about 0.4 of its atom's shortest bond.", "The values with spin–orbit coupling rest on a further run, with no atom moved and the spins started along c. All the others leave it out.", "The polarisation is averaged over about 0.1 eV.", "Eu's filled 4f levels lie too high, and can add states of one spin at the Fermi level, so the polarisation may be far too large.", "r²SCAN puts Eu's filled 4f levels too high, which narrows the gap of a compound of divalent Eu or closes it, and its volume can be 5% too small. It also binds trivalent Eu too weakly, by about 0.6 eV for each Eu atom beyond its usual error, in our test against measurement.", "r²SCAN can give a metal moments that are too large, or that the real one lacks, and can choose the wrong order."], "caution": "Some of these results are doubtful; see the notes after them.", "structure": {"cell": {"a": 5.314, "b": 5.415, "c": 7.634}, "sites": [["Eu", "4e", 0, 0.25, 0.624], ["Rh", "4a", 0, 0, 0], ["Ir", "4c", 0.25, 0.25, 0.25]], "relaxed_in": "r²SCAN", "starting_structure": "a guess, made by putting other elements into another crystal's structure, and relaxing or resizing it with learned potentials"}, "values": {"magnetic_order": "ferromagnetic", "kind_of_order_is_decided_in_this_method": true, "net_moment_μB_per_formula_unit": 6.21, "magnetisation_T": 1.32, "site_moments_μB": {"Eu": 6.69, "Rh": -0.31, "Ir": -0.43}, "spin_polarisation_at_fermi_level_percent": 74, "with_spin_orbit": {"sizes_of_spin_moments_μB": {"Eu": 6.65, "Rh": 0.27, "Ir": 0.37}, "net_spin_moment_μB_per_formula_unit": 6.27}, "without_it_on_the_same_k_points": {"sizes_of_spin_moments_μB": {"Eu": 6.7, "Rh": 0.3, "Ir": 0.44}, "net_spin_moment_μB_per_formula_unit": 6.23}, "list_of_orders": [{"order": "parallel spins", "energy_meV_per_magnetic_atom": 0}, {"order": "spins opposed in none of the Eu–Eu pairs at 3.28 Å and all at 3.30 Å (no moment on Rh and 0.1 μB on Ir)", "energy_meV_per_magnetic_atom": 61}, {"order": "spins opposed in half of the Eu–Eu pairs at 3.28 Å and half at 3.30 Å (no moment on Rh and no moment on Ir)", "energy_meV_per_magnetic_atom": 61}]}, "ground_state": {"method": "r²SCAN", "program": "dft", "energy_above_hull_meV_per_atom": 0}, "notes_on_the_results": {"notes": ["By their coarse meshes of k-points, the list's energies can be several meV off.", "The opposed moments on Rh and Ir are too small to count in the order's name, and over 0.5 μB they would make it ferrimagnetic.", "This is the lowest state found from ten collinear starts. The list's distances and energies, per Eu, are from rougher runs with fewer k-points, on the structure relaxed from parallel spins. With the two compared states relaxed and with the full k-points, the best other state lies 58 meV per Eu higher. The list leaves out further states, from +67 up."]}}